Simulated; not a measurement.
{"formula": "C12H2AgCl2N4", "space_group": "P2/c", "property": "Bader charges", "method": {"name": "r²SCAN+rVV10, with Bader's analysis of the density", "program": "our DFT code", "known_error": "In our tests on over 100 crystals, our DFT code's and VASP's mean charges of an element differed by 0.01 e in the median, and by about 0.3 e at most, in perchlorates, where our DFT code's match a calculation with all the electrons."}, "notes": ["Sites are numbered by element in the order of the structure's list, and are given only where an element's atoms differ by 0.05 e or more.", "A Bader charge is not an oxidation state: in a salt it's usually smaller, and in an alloy it also counts how the atoms share the space.", "Our own script averages the atoms' charges, and gives any maximum of the density on a bond between two like atoms of a non-metal or metalloid to those atoms.", "Electrons between the atoms, as in an electride, count as an atom's unless the density has a maximum there."], "caution": "The crystal's structure or ground state is in some doubt; see the notes after the results.", "values": {"mean_charges_e": {"Ag": 0.8, "C": 0.38, "N": -1.29, "H": 0.1, "Cl": -0.21}, "charges_of_unlike_sites_e": {"C1": 0.94, "C2": 0.03, "C3": 0.08, "C4": 0.96, "C5": 0.22, "C6": 0.06}, "mean_basin_volumes_Å3": {"Ag": 18.4, "C": 9.0, "N": 18.2, "H": 5.3, "Cl": 25.8}}, "structure": {"cell": {"a": 6.724, "b": 3.473, "c": 22.503, "beta": 90.69}, "sites": [["Ag", "2e", 0, 0.1103, 0.25], ["C", "4g", 0.2968, 0.3122, 0.651], ["C", "4g", 0.332, 0.3614, 0.5272], ["C", "4g", 0.3376, 0.3768, 0.4665], ["C", "4g", 0.3821, 0.4492, 0.3299], ["C", "4g", 0.4747, 0.4517, 0.6268], ["C", "4g", 0.4932, 0.4815, 0.564], ["N", "4g", 0.1491, 0.2035, 0.6714], ["N", "4g", 0.2752, 0.3792, 0.2905], ["H", "4g", 0.1986, 0.2526, 0.5478], ["Cl", "4g", 0.1313, 0.2191, 0.4273]], "relaxed_in": "r²SCAN+rVV10", "starting_structure": "a measured one from the Crystallography Open Database"}, "ground_state": {"method": "r²SCAN+rVV10", "program": "our DFT code", "energy_above_hull_meV_per_atom": 454, "magnetic_order": "none"}, "notes_on_the_results": {"notes": ["The remaining notes are on the crystal's structure and ground state.", "The ground state's Fermi level lies about 0.4 eV above a gap of about 0.3 eV, with 2 electrons between them for every 42 atoms, and about 0.4 eV below a gap of about 1.9 eV, with 2 holes between them for every 42 atoms. A functional without exact exchange, or a high symmetry, can spread out a carrier that the real crystal traps."]}, "run_times": {"this_property": ["Our DFT code, r²SCAN+rVV10 single point with Bader charges (42 atoms, 196 k-points): 36 s on 16 vCPUs (AMD EPYC)."]}}